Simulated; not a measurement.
{"formula": "C4H5N5O2", "space_group": "P2_1/c", "property": "band gap", "method": {"name": "HSE06, without phonons or spin–orbit coupling, but for the values that name the coupling", "program": "dft", "known_error": "In our tests on crystals of molecules or rare-gas atoms, HSE06's gap was 2 to 4.6 eV narrower than our G₀W₀'s and 3.8 narrower than one measured band gap, though 0.3 above one edge of absorption."}, "notes": ["Coordinates of k are in the reciprocal axes of the conventional cell."], "values": {"band_gap_eV": 5.21, "gap_type": "indirect", "valence_top_at": "Γ", "conduction_bottom_at": "zone-boundary point k = (0.5, 0, 0)", "least_direct_gap_eV": 5.25, "least_direct_gap_at": "Γ", "band_gap_with_spin_orbit_eV": 5.21}, "structure": {"cell": {"a": 3.486, "b": 15.933, "c": 11.147, "beta": 97.9}, "sites": [["C", "4e", 0.0361, 0.188, 0.2118], ["C", "4e", 0.0554, 0.1724, 0.3366], ["C", "4e", 0.1421, 0.1354, 0.1201], ["C", "4e", 0.2153, 0.0984, 0.4055], ["H", "4e", 0.0683, 0.1458, 0.5638], ["H", "4e", 0.309, 0.6483, 0.6934], ["H", "4e", 0.3188, 0.0493, 0.5737], ["H", "4e", 0.3833, 0.0583, 0.8938], ["H", "4e", 0.4601, 0.5187, 0.7196], ["O", "4e", 0.369, 0.0419, 0.3518], ["O", "4e", 0.5698, 0.5691, 0.6889], ["N", "4e", 0.0831, 0.7399, 0.113], ["N", "4e", 0.1122, 0.7347, 0.811], ["N", "4e", 0.1754, 0.7079, 0.7038], ["N", "4e", 0.193, 0.0979, 0.5233], ["N", "4e", 0.2303, 0.0908, 0.047]], "relaxed_in": "r²SCAN+rVV10", "starting_structure": "a measured one from the Crystallography Open Database"}, "ground_state": {"method": "r²SCAN+rVV10", "program": "dft", "energy_above_hull_meV_per_atom": 227, "band_gap_eV": 4.13, "magnetic_order": "none"}, "notes_on_the_results": {"notes": ["Spin–orbit coupling doesn't change the gap in r²SCAN on this structure, and so is taken not to change HSE06's.", "The remaining notes are on the crystal's structure and ground state.", "Its volume ends 9% smaller than in the measured structure from which it began. The calculation leaves out thermal and zero-point expansion."]}, "run_times": {"this_property": ["HSE06 single point with band energies (64 atoms, 10 k-points, bands at 7 k-points): 40 s on 16 vCPUs (Intel Xeon).", "r²SCAN single point, 2 runs (64 atoms): 11 s (16 k-points) and 26 s (72 k-points) on 16 vCPUs (Intel Xeon).", "r²SCAN single point with band energies, 2 runs (64 atoms, 16 k-points): 24 s (bands at 54 k-points) and 25 s (bands at 10 k-points) on 16 vCPUs (Intel Xeon).", "r²SCAN+SOC single point with band energies (64 atoms, 16 k-points, with a search for the band edges over many further k-points): 34 s on 16 vCPUs (Intel Xeon).", "Together these used 43 vCPU-minutes.", "Of these, the runs added for a study of the band edges with spin–orbit coupling (methods run: r²SCAN, r²SCAN+SOC) used 32 vCPU-minutes.", "A calculation may also rest on runs that weren't added for it."]}}